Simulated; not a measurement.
{"film": "amorphous SiO₂ of low density", "guest": "Sc", "method": "Plane-wave PAW DFT in our DFT code, at Γ, in fixed periodic cells with one added atom of the guest. Many starts were proposed by a learned potential, and r²SCAN found every structure here, with a cutoff of 330 eV, coarse grids and a held total spin. Energies are single points at those structures, with a free spin and the program's search for lower electronic states, in r²SCAN, r²SCAN+rVV10 and PBEsol at 570 eV, and in HSE06 and DD-PBE0 at 510 eV. (The cutoffs are smooth, and the program's warnings quote their upper ends, 10% higher.) Another method may prefer another site, spin or path than r²SCAN's. DD-PBE0 is PBE0 with 1/ε∞ of exact exchange, here 0.51. A full shell with a wide gap was tested for a magnetic state only in r²SCAN. There is no spin–orbit coupling, and no thermal or zero-point term. A cell's highest filled and lowest empty Kohn–Sham levels are given where they lie at the guest, shifted for its images, which can put them outside the gap.", "cells": "The film is modelled by 5 periodic cells, with no surface, which were chosen from 12 for a low energy and a wide gap. Each was built from chosen groups, with no dangling bond, by Wooten, Winer and Weaire's bond switching on our own rough springs, at a chosen 1.8 g/cm³, so its chemistry is assumed, and a deposited film has more defects. The learned potential PET-MAD-S 1.6 then relaxed each, with or without a brief anneal, and kept whichever of 60 or more local disturbances lowered it, and r²SCAN+rVV10 relaxed it to zero stress. This record uses 2 of them.", "check_against_measurements": "We found no measured energy of solution or charge level to check these against. Ten ions' bonds in silica, two silicate glasses and As₂Se₃ were a mean of 3.7% from those in X-ray absorption, and mostly too long, which missed our mark of 3%. The measured ions have compensating charges nearby, which these lack, and six are in a glass of another composition.", "known_errors": "Cells scatter by a median 0.14 eV, and in 10 trials another seed's first search moved the stablest energy by a mean of 0.15 eV (each about 6% of a typical one), and at worst by 0.65 eV. In cells four times as large, 9 energies at charge +1 moved by a mean of 0.02 eV (about 1%), 16 at +2 by 0.10 eV (2%), and 10 at higher charges by 0.25 eV (5%), and at worst by 0.53 eV. About a tenth of charged sites have a potential that is centred away from the guest, and can be further off. VASP's r²SCAN, at the same structures, differed from 21 energies of solution by a mean of 0.04 eV (1.5%). A search twice as hard found a site over 0.1 eV lower for 16 of 81 charges, and ended that much higher for 3. Real films have rarer and deeper sites, and other defects, than a few small cells do, and their density may differ.", "film_alone": {"atoms_in_a_cell": {"Si": 36, "O": 72}, "density_g_per_cm3": 1.97, "r²SCAN_permittivity_at_Γ_as_a_median_of_three_cells": {"static": 3.31, "optical": 1.98}, "gap_at_Γ_eV": {"r²SCAN": 6.48, "r²SCAN+rVV10": 6.36, "PBEsol": 5.73, "HSE06": 7.53, "DD-PBE0": 10.99}}, "definitions": "An energy of solution is that of moving one atom from its own crystal (hcp Sc, relaxed in each semilocal method on a dense mesh), or from the vacuum, to the lowest site found in a cell. Any electrons go to or from the middle of that method's gap. A real contact sets another Fermi level, and each eV higher adds the charge × 1 eV, so a negative energy needn't mean that the metal dissolves. A charge is the whole cell's, and needn't be the guest's oxidation state. Its images are corrected by Kumagai and Oba's scheme. Charges from 0 to +2 were tried. A learned potential relaxed over 100 starts in a cell, in its voids and its bonds, and at each charge r²SCAN relaxed the lowest few and some others. The guest replaces no atom, so a slow reaction with the film could end lower. A charge has values only if r²SCAN leaves no loose electron, hole or spin in the film in at least half of the cells, though the film's own bonds may take up or give a pair of electrons. A level under 0 or over the gap lies in a band. Two of the film's atoms count as bonded up to 0.33 Å over their covalent radii's sum, unless both are Si, Ge, B or P and they share two or more N, O or C neighbours. A bond is listed as broken or made only if their distance also changes by over 0.5 Å, and a metal's contacts with metals, Si or Ge aren't listed.", "stablest_charge_at_mid-gap": {"r²SCAN": "+1", "r²SCAN+rVV10": "+1", "PBEsol": "+1", "HSE06": "+1", "DD-PBE0": "+1"}, "its_mean_energy_of_solution_eV": {"from_its_crystal": {"r²SCAN": -0.84, "r²SCAN+rVV10": -0.95, "PBEsol": -0.82}, "from_the_free_atom": {"r²SCAN": -4.85, "r²SCAN+rVV10": -5.15, "PBEsol": -5.35, "HSE06": -4.76, "DD-PBE0": -4.82}}, "references'_moments_μB": {"the_free_atom": 1.0, "an_atom_of_its_crystal": {"r²SCAN": 0.7, "r²SCAN+rVV10": 0.7, "PBEsol": 0.0}}, "mean_charge_levels_over_the_valence_edge_eV": {"r²SCAN": {"+2/+1": 1.99, "+1/0": 4.52}, "r²SCAN+rVV10": {"+2/+1": 2.02, "+1/0": 4.51}, "PBEsol": {"+2/+1": 1.3, "+1/0": 4.3}, "HSE06": {"+2/+1": 2.83, "+1/0": 5.44}, "DD-PBE0": {"+2/+1": 5.45, "+1/0": 7.63}}, "methods_agree_on": {"the_stablest_charge": true, "the_sign_from_its_crystal": true, "the_sign_from_the_free_atom": true}, "by_charge": {"0": {"mean_from_its_crystal_eV": {"r²SCAN": 0.44, "r²SCAN+rVV10": 0.38, "PBEsol": 0.62}, "mean_from_the_free_atom_eV": {"r²SCAN": -3.57, "r²SCAN+rVV10": -3.82, "PBEsol": -3.92, "HSE06": -3.09, "DD-PBE0": -2.68}, "r²SCAN_lowest_sites": {"cell 1": {"from_its_crystal_eV": 0.4, "the_same_in_VASP_6.6.1_eV": 0.36, "film's_bonds_changed": {"broken": {"Si–O": 2}}, "neighbours_Å": "O 1.91, O 1.92, O 2.12, O 2.25, O 2.30", "guest's_Bader_charge_e": 2.04, "cell's_moment_μB": 1.0, "guest's_Hirshfeld_moment_μB": 0.2, "highest_filled_level": {"over_the_film's_valence_edge_eV": 4.04, "share_on_the_guest": 0.15}, "lowest_empty_level": {"over_the_film's_valence_edge_eV": 5.68, "share_on_the_guest": 0.27}, "atoms_within_3.6_Å_of_the_guest_xyz": "O -0.62 -1.77 -0.35; O -1.23 1.39 -0.50; O 1.75 0.33 -1.15; O 1.15 1.74 0.85; O -0.48 0.34 2.23; Si 2.60 0.82 0.43; Si 0.29 1.83 2.22; Si -2.14 1.70 -1.75; Si -0.96 -3.19 -0.99; Si 2.44 -0.29 -2.49; Si -1.84 -0.23 3.00; O -1.45 1.08 -3.08; O -3.04 -0.17 1.91"}, "cell 2": {"from_its_crystal_eV": 0.48, "film's_bonds_changed": {"broken": {"Si–O": 2}, "made": {"Si–Si": 1}}, "neighbours_Å": "O 1.91, O 1.95, O 2.27, O 2.36", "cell's_moment_μB": 1.0, "guest's_Hirshfeld_moment_μB": 0.8, "highest_filled_level": {"over_the_film's_valence_edge_eV": 4.9, "share_on_the_guest": 0.74}, "atoms_within_3.6_Å_of_the_guest_xyz": "O 0.52 -0.44 1.79; O -0.54 -1.81 -0.47; O 1.00 2.03 -0.15; O 0.68 0.59 -2.18; Si 1.31 2.07 -1.78; Si 0.40 -1.84 2.54; Si -0.86 -2.54 -1.83; O -0.97 -1.36 -2.98; Si 0.33 -0.52 -3.41"}}}, "+1": {"mean_from_its_crystal_eV": {"r²SCAN": -0.84, "r²SCAN+rVV10": -0.95, "PBEsol": -0.82}, "mean_from_the_free_atom_eV": {"r²SCAN": -4.85, "r²SCAN+rVV10": -5.15, "PBEsol": -5.35, "HSE06": -4.76, "DD-PBE0": -4.82}, "r²SCAN_lowest_sites": {"cell 1": {"from_its_crystal_eV": -0.66, "the_same_in_VASP_6.6.1_eV": -0.68, "charge_correction_in_that_eV": 0.49, "film's_bonds_changed": {"broken": {"Si–O": 1}}, "neighbours_Å": "O 1.85, O 2.06, O 2.12, O 2.20, O 2.23", "guest's_Bader_charge_e": 2.12, "cell's_moment_μB": 0, "highest_filled_level": {"over_the_film's_valence_edge_eV": 0.5, "share_on_the_guest": 0.02}, "lowest_empty_level": {"over_the_film's_valence_edge_eV": 3.95, "share_on_the_guest": 0.79}, "atoms_within_3.6_Å_of_the_guest_xyz": "O -0.68 -1.67 -0.38; O -0.81 1.66 -0.91; O 1.48 0.61 -1.38; O -0.45 0.45 2.10; O 1.06 1.84 0.68; Si 0.96 2.33 -1.01; Si 0.30 1.97 2.11; Si -2.05 1.90 -1.97; Si -1.84 -0.13 2.89; Si -1.02 -3.10 -1.07; O -2.98 -0.05 1.76; Si 2.42 -0.07 -2.57"}, "cell 2": {"from_its_crystal_eV": -1.03, "charge_correction_in_that_eV": 0.46, "film's_bonds_changed": {"broken": {"Si–O": 2}, "made": {"Si–Si": 1}}, "neighbours_Å": "O 1.86, O 1.89, O 2.30, O 2.34, O 2.36", "cell's_moment_μB": 0, "lowest_empty_level": {"over_the_film's_valence_edge_eV": 4.38, "share_on_the_guest": 0.75}, "atoms_within_3.6_Å_of_the_guest_xyz": "O -0.70 -0.08 1.73; O -1.12 -1.42 -0.58; O 2.26 -0.37 0.25; O -0.08 2.34 -0.08; O -0.25 0.98 -2.13; Si 0.02 2.58 -1.73; Si -1.26 -1.25 2.70; O 1.46 -2.75 0.99; Si -2.03 -2.00 -1.76; Si 2.65 -1.71 1.22; Si -0.90 -0.03 -3.34; Si 3.45 0.84 0.15"}}}, "+2": {"mean_from_its_crystal_eV": {"r²SCAN": 0.41, "r²SCAN+rVV10": 0.21, "PBEsol": 0.74}, "mean_from_the_free_atom_eV": {"r²SCAN": -3.6, "r²SCAN+rVV10": -3.99, "PBEsol": -3.79, "HSE06": -3.82, "DD-PBE0": -4.78}, "r²SCAN_lowest_sites": {"cell 1": {"from_its_crystal_eV": 0.41, "the_same_in_VASP_6.6.1_eV": 0.45, "charge_correction_in_that_eV": 1.73, "film's_bonds_changed": "none", "neighbours_Å": "O 2.27, O 2.36, O 2.38, O 2.42, O 2.43, O 2.45, O 2.58", "guest's_Bader_charge_e": 1.66, "cell's_moment_μB": 1.0, "guest's_Hirshfeld_moment_μB": 0.84, "highest_filled_level": {"over_the_film's_valence_edge_eV": 2.02, "share_on_the_guest": 0.82}, "lowest_empty_level": {"over_the_film's_valence_edge_eV": 3.46, "share_on_the_guest": 0.79}, "atoms_within_3.6_Å_of_the_guest_xyz": "O -1.58 -1.63 -0.17; O -2.28 0.56 0.27; O -0.48 2.29 0.43; O 0.49 1.63 -1.72; O 2.16 0.39 1.05; O 2.00 -0.31 -1.38; O 1.13 -1.80 1.46; Si -2.12 2.15 0.59; Si 1.91 -0.62 2.34; Si 1.56 0.74 -2.58; Si 3.13 -0.09 -0.20; Si 0.31 3.01 -0.85; Si -3.05 -0.89 0.08; Si -1.19 -3.14 -0.65; O 0.90 0.12 3.32"}, "cell 2": {"from_its_crystal_eV": 0.4, "charge_correction_in_that_eV": 1.8, "film's_bonds_changed": "none", "neighbours_Å": "O 2.18, O 2.20, O 2.24, O 2.33, O 2.42", "guest's_Bader_charge_e": 1.65, "cell's_moment_μB": 1.0, "guest's_Hirshfeld_moment_μB": 0.85, "highest_filled_level": {"over_the_film's_valence_edge_eV": 1.55, "share_on_the_guest": 0.83}, "lowest_empty_level": {"over_the_film's_valence_edge_eV": 3.07, "share_on_the_guest": 0.81}, "atoms_within_3.6_Å_of_the_guest_xyz": "O 0.78 1.98 0.46; O 1.26 -1.38 -1.15; O -1.71 -0.71 -1.26; O -1.61 1.39 0.95; O 2.18 -0.40 0.97; Si -0.62 2.69 1.09; Si 2.71 -1.31 -0.34; O -2.70 -0.90 1.07; Si -2.79 -1.61 -0.36; Si -2.70 0.47 1.88; Si 0.93 -2.10 -2.65; Si -1.75 -0.71 -2.95; Si 2.15 2.85 -0.04; O -0.30 -1.30 -3.32"}}}}, "doubts": ["The cells are too small for a higher charge, which may be stabler."], "run_times": ["relaxations with a learned potential, and not DFT, 12 runs (109 atoms): 7 to 27 s each on one shared H100.", "relaxations at each charge, in r²SCAN at the searches' cutoff, in our DFT code, 2 runs (109 atoms): 101 to 104 s each on one H100.", "single points in r²SCAN, then r²SCAN+rVV10, then PBEsol, with the search for lower states, in our DFT code, 8 runs (108 to 109 atoms): 68 to 278 s each on 8 vCPUs (AMD EPYC, AMD EPYC 9755, Intel Xeon).", "single points in HSE06, then DD-PBE0, with the search for lower states, in our DFT code, 2 runs (108 atoms): 13 to 14 s each on one H200.", "relaxations of the film with the guest taken out, in r²SCAN at the searches' cutoff, in our DFT code, 2 runs (108 atoms): 222 to 351 s each on 4 vCPUs (AMD EPYC 9755).", "single points in HSE06, then DD-PBE0, with the search for lower states, in our DFT code, 6 runs (109 atoms): 28 to 49 s each on one H100.", "relaxations at each charge, in r²SCAN at the searches' cutoff, in our DFT code (109 atoms): 542 s on 4 vCPUs (AMD EPYC 9755).", "the free atom in r²SCAN, in our DFT code (1 atoms): 70 s on 8 vCPUs (AMD EPYC).", "the free atom in r²SCAN+rVV10, in our DFT code (1 atoms): 98 s on 8 vCPUs (AMD EPYC).", "the free atom in PBEsol, in our DFT code (1 atoms): 54 s on 8 vCPUs (AMD EPYC).", "the free atom in HSE06, in our DFT code (1 atoms): 101 s on 8 vCPUs (AMD EPYC).", "the free atom in DD-PBE0, in our DFT code (1 atoms): 419 s on 8 vCPUs (AMD EPYC 9755).", "the guest's own crystal, relaxed in r²SCAN, in our DFT code (2 atoms): 36 s on 8 vCPUs (AMD EPYC).", "the guest's own crystal, relaxed in r²SCAN+rVV10, in our DFT code (2 atoms): 35 s on 8 vCPUs (AMD EPYC).", "the guest's own crystal, relaxed in PBEsol, in our DFT code (2 atoms): 18 s on 8 vCPUs (AMD EPYC)."]}